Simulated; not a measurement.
{"formula": "Co2VGa", "space_group": "P4/mmm", "property": "magnetic ground state among collinear orders", "method": {"name": "r²SCAN", "program": "dft", "known_error": "On metals of V to Ni other than oxides and halides in our tests, it told rightly whether a magnet has a net moment or is an antiferromagnet in 82 of 96, made strong magnets' net moments 14% too large on average, and gave moments to 13 of 22 that have no magnetic order. Its competing phases and elements may have used any of our builds. Put on one zero, their energies agreed within 0.13 meV per atom in nine of ten, but about one magnetic run in fifty ended in another state."}, "notes": ["The moments are spins alone, and a site's is that within a sphere whose radius is about 0.4 of its atom's shortest bond.", "The polarisation is averaged over about 0.1 eV.", "Moments that are too large can reverse the polarisation's sign, as they do in iron.", "r²SCAN puts the magnetic metals Cr, Fe and Co too low in energy beside many of their compounds, so one that has been made can seem unstable, most of all where that element is among its competing phases.", "In our tests r²SCAN made most magnetic metals' net moments too large, a few by over half. A weak moment can be several times too large, and even a large one may not be real."], "caution": "Some of these results are doubtful; see the notes after them.", "values": {"magnetic_order": "ferromagnetic", "kind_of_order_is_decided_in_this_method": true, "net_moment_μB_per_formula_unit": 2.18, "magnetisation_T": 0.53, "site_moments_μB": {"Co": 1.12, "V": 0.15}, "spin_polarisation_at_fermi_level_percent": 81, "list_of_orders": [{"order": "parallel spins", "energy_meV_per_magnetic_atom": 0}, {"order": "spins opposed in none of the Co–Co pairs at 2.74 Å and 2/5 at 2.91 Å (1.4 μB on Co and no moment on V)", "energy_meV_per_magnetic_atom": 6.7}, {"order": "spins opposed in none of the Co–Co pairs at 2.74 Å and 4/5 at 2.91 Å (1.4 μB on Co and no moment on V)", "energy_meV_per_magnetic_atom": 9.8}]}, "measured": ["Measured on Co2VGa (L2_1 cubic full Heusler, Fm-3m): saturation moment per atom 0.4825 μB (0 K, vibrating sample magnetometry).", "Measured on Co2VGa (L2_1, Fm-3m): saturation moment per atom 0.487 μB.", "Measured on Co2VGa (Fm-3m): saturation moment per atom 0.48 μB.", "Measured on Co2VGa (Fm-3m): saturation moment per atom 0.487 μB (at 4.2 or 5 K).", "Measured on Co2VGa (L2_1 Heusler, Fm-3m): saturation moment per atom 0.48 μB."], "structure": {"cell": {"a": 2.894, "c": 5.663}, "sites": [["Co", "2g", 0, 0, 0.2394], ["V", "1c", 0.5, 0.5, 0], ["Ga", "1d", 0.5, 0.5, 0.5]], "relaxed_in": "r²SCAN", "starting_structure": "a calculated one from the Open Quantum Materials Database"}, "ground_state": {"method": "r²SCAN", "program": "dft", "energy_above_hull_meV_per_atom": 93}, "notes_on_the_results": {"notes": ["By their coarse meshes of k-points, the list's energies can be several meV off.", "The crystal's relaxation moved far from the starting structure.", "The crystal lies 93 meV per atom above another structure of this formula, a measured one (COD 1524871) in space group Fm-3m.", "This is the lowest state found from 26 collinear starts. The list's distances and energies, per Co, are from rougher runs with fewer k-points, on one structure close to the final one. With the two compared states relaxed and with the full k-points, the best other state lies 8.1 meV per Co higher. The list leaves out further states, from +17.4 up."]}}